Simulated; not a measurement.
{"formula": "Y3PuS6", "space_group": "P2_1/m", "property": "relaxed structure and formation energy", "method": {"name": "r²SCAN", "program": "dft", "known_error": "On compounds of Pa to Cm in our tests, with or without rVV10, it missed over 50 measured formation enthalpies by 0.07 to 0.08 eV per atom and 147 volumes by 2.2% on average."}, "notes": ["A learned potential took the relaxation's first steps, and DFT finished it. No distortion of lower symmetry was looked for, except any that an order of spins or orbitals brings, so the crystal may be unstable against one.", "The values with spin–orbit coupling rest on a further run, with no atom moved and the spins started along c. All the others leave it out. With Pa to Cm we haven't tested the coupling's effect on the formation energy against measurement, and it can differ much between functionals and between programs.", "The hull is built from a list of measured and predicted phases of these elements, in the same method. Most of those were relaxed by a learned potential and then loosely by DFT, which in a few left the potential's cell as it was.", "In our tests the cohesive energies of 22 transition metals missed by 0.4 eV per atom on average, and a compound carries its elements' errors in proportion.", "In our tests the cohesive energies of Th to Cm missed by up to 1 eV per atom.", "The density takes Pu's mass number as 244.", "A label such as Y1 counts that element's sites, in the structure's order.", "Our list of phases has no other structure of this formula, so none was compared.", "A partly filled 5f shell has several states in r²SCAN, and a calculation can end in one that is up to 0.1 eV per atom above the lowest, with another gap and another ranking of the magnetic orders.", "The moments on plutonium are the spins alone, without the orbital moment, which opposes the spin and is usually as large or larger. The real moments on plutonium, and their order, may be quite different, or they may vanish. With five 5f electrons plutonium's real moment is about 1 μB at most, and with six it is zero, so a larger spin here doesn't mean a larger real moment.", "Plutonium has no stable isotope, so this crystal is radioactive.", "With spin–orbit coupling a gap in r²SCAN is usually too narrow, so it needn't be nearer the real one than the gap without.", "r²SCAN can choose the wrong magnetic order, or give one to a crystal that really has none."], "caution": "Some of these results are doubtful; see the notes after them.", "values": {"formation_energy_eV_per_atom": -2.345, "energy_above_hull_meV_per_atom": 3, "cohesive_energy_eV_per_atom": 5.68, "band_gap_eV": 0.73, "gap_is_direct": false, "least_direct_gap_eV": 0.79, "density_g_per_cm3": 4.95, "volume_Å3_per_atom": 23.58, "magnetic_order": "antiferromagnetic", "kind_of_order_is_decided_in_this_method": false, "net_moment_μB_per_formula_unit": 0.0, "formation_energy_with_spin_orbit_eV_per_atom": -2.335, "band_gap_with_spin_orbit_eV": 0.59, "dimensions_of_bonding": 3, "is_polar": false, "nearest_neighbours_Å": {"Y–S": 2.67, "Pu–S": 2.87}, "neighbours": {"Y1 and Y2": "6 S at 2.67 to 2.79 Å [YS₆ octahedron, angles 83 to 98°]", "Y3": "7 S at 2.70 to 2.93 Å", "Pu": "8 S at 2.87 to 3.06 Å", "S1 and S2": "4 Y at 2.67 to 2.89 Å", "S3": "3 Pu (2 at 2.87 and 1 at 2.91 Å) and 2 Y at 2.93 Å", "S4": "3 Y (1 at 2.72 and 2 at 2.78 Å) and 2 Pu at 3.06 Å", "S5": "3 Y (2 at 2.67 and 1 at 2.70 Å) and 1 Pu at 2.97 Å", "S6": "3 Y (2 at 2.79 and 1 at 2.88 Å) and 2 Pu at 2.99 Å"}, "shortest_distances_of_other_pairs_Å": {"Y–Pu": 3.95, "Y–Y": 3.98, "Pu–Pu": 3.98}, "lowest_mixture_of_other_formulas": [{"formula": "Y2S3", "space_group": "Ia-3", "share_of_atoms": 0.75, "formation_energy_eV_per_atom": -2.408, "structure_is_by_analogy": true}, {"formula": "Pu2S3", "space_group": "Pnma", "share_of_atoms": 0.25, "formation_energy_eV_per_atom": -2.167, "structure_is_by_analogy": true}], "energy_above_that_mixture_meV_per_atom": 3}, "structure": {"cell": {"a": 11.057, "b": 3.979, "c": 11.306, "beta": 108.54}, "sites": [["Y", "2e", 0.063, 0.25, 0.1671], ["Y", "2e", 0.3401, 0.25, 0.9158], ["Y", "2e", 0.8193, 0.25, 0.4961], ["Pu", "2e", 0.4509, 0.25, 0.3102], ["S", "2e", 0.023, 0.25, 0.3878], ["S", "2e", 0.1027, 0.25, 0.9379], ["S", "2e", 0.3836, 0.25, 0.5389], ["S", "2e", 0.5821, 0.25, 0.9038], ["S", "2e", 0.6926, 0.25, 0.2486], ["S", "2e", 0.7592, 0.25, 0.7257]], "relaxed_in": "r²SCAN", "before_relaxation": {"source": "a calculated one from the Alexandria database", "space_group": "P2_1/m", "cell": {"a": 11.085, "b": 3.973, "c": 11.268, "beta": 108.58}, "sites": [["Y", "2e", 0.0668, 0.25, 0.1673], ["Y", "2e", 0.3406, 0.25, 0.9171], ["Y", "2e", 0.8198, 0.25, 0.4971], ["Pu", "2e", 0.4536, 0.25, 0.3128], ["S", "2e", 0.0225, 0.25, 0.3873], ["S", "2e", 0.1016, 0.25, 0.9355], ["S", "2e", 0.3861, 0.25, 0.5398], ["S", "2e", 0.5816, 0.25, 0.9006], ["S", "2e", 0.692, 0.25, 0.2493], ["S", "2e", 0.7559, 0.25, 0.7238]]}}, "notes_on_the_results": {"notes": ["Through its 6 S, Y1 shares edges with 6 Y and 1 Pu, and corners with 4 Y (Y–S–Y 120 to 141°) and 2 Pu. Through its 6 S, Y2 shares edges with 4 Y and 3 Pu, and corners with 5 Y (Y–S–Y 120 to 129°) and 2 Pu. Through its 7 S, Y3 shares a face with 1 Pu, edges with 6 Y and 2 Pu, and corners with 3 Y and 2 Pu. Through its 8 S, Pu shares faces with 1 Y and 2 Pu, edges with 6 Y and 2 Pu, and corners with 6 Y.", "The formation energy is relative to hcp Y (ferromagnetic in r²SCAN, unlike the real metal; the moments lower that metal by about 40 meV per Y atom), distorted δ-Pu (not its usual form, antiferromagnetic in r²SCAN, unlike the real metal) and orthorhombic S₈.", "The Y₂S₃ in the mixture lies 9 meV per atom below a measured form, which is in space group P2_1/m (COD 4030479).", "The relaxed crystal is itself among the listed phases, one built by analogy with a form of CeY₃S₆.", "The magnetic order is undecided, since the lowest states are too close to rank with confidence.", "The gap depends on the order: in r²SCAN and on the same k-points, another state, with a net moment of 5.0 μB per formula unit, has a gap that is 0.11 eV narrower.", "Its gap is called direct or indirect in the zone of the magnetic cell, which is twice as large as the crystal's primitive cell and folds its bands. r²SCAN puts the filled 5f levels of plutonium too high and the empty ones too low, so the real gap may be much wider than r²SCAN's.", "Spin–orbit coupling changes the gap by at most a third, and on average narrows the direct gaps by under a third of the least one, so the bands are taken not to be inverted by it. Its band edges weren't searched for again with spin–orbit coupling, so its gap with that may be too wide."]}, "run_times": {"relaxation_and_ground_state": ["The learned potential PET-OMat, first guess at the structure, which DFT may not use (20 atoms): 9 s on 4 vCPUs (AMD EPYC).", "r²SCAN single point (20 atoms, 24 k-points, spin-polarised): 4.0 min on 4 vCPUs (Intel Xeon).", "r²SCAN single point, 16 runs (spin-polarised): from 35 s (20 atoms, 42 k-points, light settings) to 5.7 min (40 atoms, 40 k-points) on 16 vCPUs (Intel Xeon), summing to 27 min.", "r²SCAN single point (80 atoms, 18 k-points, spin-polarised, light settings): 16 min on 32 vCPUs (Intel Xeon).", "r²SCAN relaxation (20 atoms, 48 k-points, spin-polarised, 9 steps): 6.3 min on 16 vCPUs (Intel Xeon).", "r²SCAN single point with band energies, 3 runs (40 atoms, spin-polarised): from 3.4 min (16 k-points, bands at 17 k-points) to 7.0 min (40 k-points, bands at 55 k-points) on 16 vCPUs (Intel Xeon), summing to 16 min.", "r²SCAN+SOC single point with band energies (40 atoms, 16 k-points, bands at 17 k-points): 43 min on 16 vCPUs (Intel Xeon).", "Together these used 33 vCPU-hours."]}}